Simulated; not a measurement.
{"formula": "PdAu3In", "space_group": "Cmcm", "property": "Mössbauer parameters", "of": {"nucleus": "197Au"}, "method": {"name": "r²SCAN", "program": "dft", "known_error": "Those of linear gold(I) were 11 to 38% too small, and those of square-planar gold(III) up to 1.9 mm/s off, most of all where the measured one is near zero."}, "notes": ["Spin–orbit coupling is left out, which can move the gradients at and beside Au and In. In our tests it moved some heavy elements' by next to nothing, and Bi's in Bi₂Se₃ by over half."], "caution": "Some of these results are doubtful; see the notes after them.", "values": {"sites": {"Au1": {"isomer_shift_mm_per_s": null, "quadrupole_splitting_mm_per_s": -0.97, "Vzz_1e21_V_per_m2": -8.98, "asymmetry": 0.38, "Vzz_axis": "along a"}, "Au2": {"isomer_shift_mm_per_s": null, "quadrupole_splitting_mm_per_s": 0.28, "Vzz_1e21_V_per_m2": 2.65, "asymmetry": 0.19, "Vzz_axis": "along b"}, "Au3": {"isomer_shift_mm_per_s": null, "quadrupole_splitting_mm_per_s": -0.67, "Vzz_1e21_V_per_m2": -5.94, "asymmetry": 0.65, "Vzz_axis": "along c"}}}, "structure": {"cell": {"a": 4.116, "b": 21.665, "c": 3.929}, "sites": [["Pd", "4c", 0, 0.1471, 0.25], ["Au", "4c", 0, 0.5527, 0.25], ["Au", "4c", 0, 0.751, 0.25], ["Au", "4c", 0, 0.9515, 0.25], ["In", "4c", 0, 0.3483, 0.25]], "relaxed_in": "r²SCAN", "starting_structure": "a calculated one from the Alexandria database"}, "ground_state": {"method": "r²SCAN", "program": "dft", "energy_above_hull_meV_per_atom": 0, "magnetic_order": "none"}, "notes_on_the_results": {"notes": ["The parameters are for atoms at rest. Velocities are for the γ ray of 77.3 keV. The splitting has the sign of eQVzz, for the ground level's tabulated quadrupole moment Q of +547 mb (Stone, IAEA, INDC(NDS)-0833, 2021). A site's number counts its element's sites in the structure's order.", "At Au1 the isomer shift comes out as +0.23 mm/s.", "At Au2 the isomer shift comes out as +0.59 mm/s.", "At Au2, a coarser mesh of k-points changes the quadrupole splitting by 0.02 mm/s.", "At Au3 the isomer shift comes out as −0.20 mm/s.", "At Au3, a coarser mesh of k-points changes the quadrupole splitting by 0.05 mm/s.", "By Löwdin's projections in the DFT code, Au1's d orbitals hold 9.74 electrons, and dxy + dx²−y² − (dxz + dyz)/2 − dz² is −0.01, with z along the axis of Vzz; Au2's d orbitals hold 9.70 electrons, and dxy + dx²−y² − (dxz + dyz)/2 − dz² is +0.01, with z along the axis of Vzz; Au3's d orbitals hold 9.73 electrons, and dxy + dx²−y² − (dxz + dyz)/2 − dz² is 0.00, with z along the axis of Vzz. These counts move charge from anions to cations, so they compare only between sites with like neighbours, and to about 0.03 electron. A positive imbalance makes Vzz more positive, but uneven p orbitals, which aren't counted, often outweigh it.", "The isomer shift is against a source in Pt, from the density at the nucleus by a straight line that is fitted to the measured shifts of 12 sites. It misses those by nearly a fifth of their range, so the shift isn't given as a value."]}, "run_times": {"this_property": ["r²SCAN single point with electric field gradients (10 atoms, 2,340 k-points): 96 s on 16 vCPUs (Intel Xeon).", "r²SCAN single point with electric field gradients on a coarser k-mesh as a check (10 atoms, 1,024 k-points): 60 s on 4 vCPUs (Intel Xeon).", "r²SCAN single point (10 atoms, 528 k-points): 48 s on 4 vCPUs (AMD EPYC).", "Together these used 33 vCPU-minutes."]}}